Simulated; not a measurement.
{"series": "Core levels after adsorption of light diatomic gases on bare cubic TaN(100), distorted", "what_changes": "the molecule", "about": "These values are gathered from the members' own records, and the series may have further members that aren't given here. A pair of members is compared in the methods that have both. The methods disagree on it if two put it in opposite orders, each by more than any stated margin, and it's otherwise too close to tell if one is within that margin. Signs are counted likewise. A percentage is null where the mean size is within the margin. Agreement between methods doesn't show that they're right.", "quantities": [{"quantity": "N 1s binding energy from the Fermi level, in eV", "methods_and_checks": ["Plane-wave PAW DFT in VASP 6.6.1, as the difference of total energies with and without a core hole, corrected on a surface for the hole's periodic images. Each functional takes the same structure, which r²SCAN+rVV10 in our DFT code relaxed, mostly from a learned potential's proposal. Each element's binding energies are tied to one measured line, so the functionals' agreement on their size shows little, and it's their changes between members that test them. The runs have a frozen core, and on our test molecules r²SCAN's 2p shifts of Al, Si, P and S were on average 6 to 7% larger than all-electron PySCF's, by up to 0.6 eV, and some metals' were off by as large a share or more. A small shift whose initial- and final-state parts nearly cancel can be off by a larger one. A member with unlike atoms of an element gives the sort that its note names. Unless the quantity names an element, that atom can be of another element from one member to the next, as the one that binds comes first. Outside metals each face has its own zero, its vacuum level, so a change of binding energy between faces includes that of their potentials, and spectra wouldn't show it as it stands. Members can differ in their site and coverage, and their own records have the known errors."], "members": [{"member": "N2", "note": "1s of N in N2, bonded to N, and to 2 Ta of the surface; its own record has a doubt; its sort is unchecked against measurements. Here the slab is probably too thin or too distorted, so Ta's lines may be off by 0.8 eV, which can be most of a shift, and others are less sure.", "r²SCAN": 398.79, "RPBE": 398.74, "PBEsol": 398.94}, {"member": "NO", "note": "1s of N in NO, bonded to O, and to Ta of the surface; its own record has a doubt; its sort is unchecked against measurements. Here the slab is probably too thin or too distorted, so Ta's lines may be off by 0.8 eV, which can be most of a shift, and others are less sure.", "r²SCAN": 397.62, "RPBE": 397.6, "PBEsol": 397.78}], "agreement": {"margin": 0.1, "all methods": {"on_each_member's_sign": {"agree": 2, "disagree": 0}, "on_each_pair's_order": {"agree": 1, "disagree": 0}}, "RPBE against r²SCAN": {"on_each_member's_sign": {"agree": 2, "disagree": 0}, "on_each_pair's_order": {"agree": 1, "disagree": 0}, "mean_difference": -0.035, "mean_absolute_difference_as_percent_of_the_mean_size": 0.0, "mean_absolute_difference_in_changes_between_members_as_percent_of_their_mean_size": 2.6}, "PBEsol against r²SCAN": {"on_each_member's_sign": {"agree": 2, "disagree": 0}, "on_each_pair's_order": {"agree": 1, "disagree": 0}, "mean_difference": 0.155, "mean_absolute_difference_as_percent_of_the_mean_size": 0.0, "mean_absolute_difference_in_changes_between_members_as_percent_of_their_mean_size": 0.9}}}, {"quantity": "shift from the substrate's own line, of a surface atom that the species has changed, in eV", "methods_and_checks": ["Plane-wave PAW DFT in VASP 6.6.1, as the difference of total energies with and without a core hole, corrected on a surface for the hole's periodic images. Each functional takes the same structure, which r²SCAN+rVV10 in our DFT code relaxed, mostly from a learned potential's proposal. Each element's binding energies are tied to one measured line, so the functionals' agreement on their size shows little, and it's their changes between members that test them. The runs have a frozen core, and on our test molecules r²SCAN's 2p shifts of Al, Si, P and S were on average 6 to 7% larger than all-electron PySCF's, by up to 0.6 eV, and some metals' were off by as large a share or more. A small shift whose initial- and final-state parts nearly cancel can be off by a larger one. A member with unlike atoms of an element gives the sort that its note names. Unless the quantity names an element, that atom can be of another element from one member to the next, as the one that binds comes first. Outside metals each face has its own zero, its vacuum level, so a change of binding energy between faces includes that of their potentials, and spectra wouldn't show it as it stands. Members can differ in their site and coverage, and their own records have the known errors."], "members": [{"member": "N2", "note": "4f7/2 of surface Ta bonded to 5 N, and to N of the species; its own record has a doubt; its sort is unchecked against measurements. Here the slab is probably too thin or too distorted, so Ta's lines may be off by 0.8 eV, which can be most of a shift, and others are less sure.", "r²SCAN": -0.22, "RPBE": -0.24, "PBEsol": -0.25}, {"member": "NO", "note": "4f7/2 of surface Ta bonded to 5 N, and to N of the species; its own record has a doubt; its sort is unchecked against measurements. Here the slab is probably too thin or too distorted, so Ta's lines may be off by 0.8 eV, which can be most of a shift, and others are less sure.", "r²SCAN": 0.2, "RPBE": 0.05, "PBEsol": 0.01}, {"member": "O2", "note": "4f7/2 of surface Ta bonded to 5 N, and to O of the species; its own record has a doubt; its sort is unchecked against measurements. Here the slab is probably too thin or too distorted, so Ta's lines may be off by 0.8 eV, which can be most of a shift, and others are less sure.", "r²SCAN": -0.09, "RPBE": -0.16, "PBEsol": -0.18}], "agreement": {"margin": 0.1, "all methods": {"on_each_member's_sign": {"agree": 1, "disagree": 0, "too_close_to_tell": 2}, "on_each_pair's_order": {"agree": 2, "disagree": 0, "too_close_to_tell": 1}}, "RPBE against r²SCAN": {"on_each_member's_sign": {"agree": 1, "disagree": 0, "too_close_to_tell": 2}, "on_each_pair's_order": {"agree": 2, "disagree": 0, "too_close_to_tell": 1}, "mean_difference": -0.08, "mean_absolute_difference_as_percent_of_the_mean_size": 47.1, "mean_absolute_difference_in_changes_between_members_as_percent_of_their_mean_size": 31.0}, "PBEsol against r²SCAN": {"on_each_member's_sign": {"agree": 1, "disagree": 0, "too_close_to_tell": 2}, "on_each_pair's_order": {"agree": 2, "disagree": 0, "too_close_to_tell": 1}, "mean_difference": -0.103, "mean_absolute_difference_as_percent_of_the_mean_size": 60.8, "mean_absolute_difference_in_changes_between_members_as_percent_of_their_mean_size": 38.1}}}, {"quantity": "O 1s binding energy from the Fermi level, in eV", "methods_and_checks": ["Plane-wave PAW DFT in VASP 6.6.1, as the difference of total energies with and without a core hole, corrected on a surface for the hole's periodic images. Each functional takes the same structure, which r²SCAN+rVV10 in our DFT code relaxed, mostly from a learned potential's proposal. Each element's binding energies are tied to one measured line, so the functionals' agreement on their size shows little, and it's their changes between members that test them. The runs have a frozen core, and on our test molecules r²SCAN's 2p shifts of Al, Si, P and S were on average 6 to 7% larger than all-electron PySCF's, by up to 0.6 eV, and some metals' were off by as large a share or more. A small shift whose initial- and final-state parts nearly cancel can be off by a larger one. A member with unlike atoms of an element gives the sort that its note names. Unless the quantity names an element, that atom can be of another element from one member to the next, as the one that binds comes first. Outside metals each face has its own zero, its vacuum level, so a change of binding energy between faces includes that of their potentials, and spectra wouldn't show it as it stands. Members can differ in their site and coverage, and their own records have the known errors."], "members": [{"member": "NO", "note": "1s of O in NO, bonded to N, and to Ta of the surface; its own record has a doubt; its sort is unchecked against measurements. Here the slab is probably too thin or too distorted, so Ta's lines may be off by 0.8 eV, which can be most of a shift, and others are less sure.", "r²SCAN": 531.91, "RPBE": 531.86, "PBEsol": 532.0}, {"member": "O2", "note": "1s of O in O2, bonded to O, and to Ta of the surface; its own record has a doubt; its sort is unchecked against measurements. Here the slab is probably too thin or too distorted, so Ta's lines may be off by 0.8 eV, which can be most of a shift, and others are less sure.", "r²SCAN": 530.89, "RPBE": 530.87, "PBEsol": 531.0}], "agreement": {"margin": 0.1, "all methods": {"on_each_member's_sign": {"agree": 2, "disagree": 0}, "on_each_pair's_order": {"agree": 1, "disagree": 0}}, "RPBE against r²SCAN": {"on_each_member's_sign": {"agree": 2, "disagree": 0}, "on_each_pair's_order": {"agree": 1, "disagree": 0}, "mean_difference": -0.035, "mean_absolute_difference_as_percent_of_the_mean_size": 0.0, "mean_absolute_difference_in_changes_between_members_as_percent_of_their_mean_size": 2.9}, "PBEsol against r²SCAN": {"on_each_member's_sign": {"agree": 2, "disagree": 0}, "on_each_pair's_order": {"agree": 1, "disagree": 0}, "mean_difference": 0.1, "mean_absolute_difference_as_percent_of_the_mean_size": 0.0, "mean_absolute_difference_in_changes_between_members_as_percent_of_their_mean_size": 2.0}}}]}